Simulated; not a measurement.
{"formula": "SrCaSn", "space_group": "Pnma", "property": "point defect", "of": {"defect": "Sr on Ca's site"}, "method": {"name": "r²SCAN supercell at one k-point, searched from several starting structures in PBEsol, corrected for its size, and set against HSE06's band edges", "program": "VASP 6.6.1, with our DFT code for the band edges and the permittivity, and pydefect 0.10.1 for the correction"}, "notes": ["Charges from +2 to −2 were calculated, in a supercell of 48 atoms whose images lie 12.8 Å apart. There, at one mean-value k-point, away from Γ, VASP relaxed 15 defect structures with PBEsol, and then, with r²SCAN, the best at each charge that the defect held. A relaxation stops, often at its first step in the second functional, once it is predicted to gain under 4 meV more in the first or 8 meV in the second, and that gain is counted. One that runs out of steps may have up to 50 meV left. The size correction (after Kumagai and Oba) uses a static permittivity of 22 to 23 by axis.", "An electron that might trap itself beside it wasn't sought. Only the nearest neighbours are listed, so longer bonds may be left out."], "structure": {"cell": {"a": 8.455, "b": 5.17, "c": 9.609}, "sites": [["Sr", "4c", 0.0211, 0.25, 0.1821], ["Ca", "4c", 0.1488, 0.25, 0.5714], ["Sn", "4c", 0.2652, 0.25, 0.8916]], "relaxed_in": "r²SCAN", "starting_structure": "a measured one from the Crystallography Open Database"}, "values": {"host_band_gap_eV": 0.67, "stable_charges": [0], "transition_levels": [], "formation_energy_with_fermi_level_at_valence_band_top_eV": {"0": 0.06}, "formation_energy_with_fermi_level_in_mid_gap_eV": 0.06, "growth_for_these_energies": {"favours_the_defect": "most", "chemical_potentials_from_elements_at_0_K_eV": {"Sr": 0.0, "Ca": -0.17}, "in_equilibrium_with": ["solid Sr₂Sn from the Materials Project"]}, "opposite_growth": {"chemical_potentials_from_elements_at_0_K_eV": {"Sr": -0.13, "Ca": 0.0}, "in_equilibrium_with": ["solid Ca₂Sn from the Materials Project"], "adds_to_formation_energy_eV": 0.29}}, "ground_state": {"method": "r²SCAN", "program": "our DFT code", "energy_above_hull_meV_per_atom": 0, "magnetic_order": "none"}, "notes_on_the_results": {"notes": ["Aligned by the mean electrostatic potential, HSE06's valence-band top lies 0.08 eV below r²SCAN's, and its conduction-band bottom 0.01 eV below r²SCAN's, whose gap is 0.59 eV with the supercell's settings. These values leave out spin–orbit coupling, which narrows the ground state's gap by 0.04 eV. Unless it is said below, a deep level stays put while those edges move, so its depth changes by that edge's shift.", "The defect is neutral at every Fermi level, with no level in the gap.", "At a charge of 0, it has 4 Sn at 3.27 to 3.36 Å, 5 Sr at 3.82 to 3.97 Å and 2 Ca at 3.92 Å, where Ca had 4 Sn at 3.19 to 3.26 Å, 5 Sr at 3.79 to 3.95 Å and 2 Ca at 3.86 Å.", "The remaining notes are on the crystal's structure and ground state.", "At its size, the gap in r²SCAN is typically 20 to 40% too narrow, by our tests, and can be under half the real one."], "on_the_method": {"known_error": "This sort of defect wasn't checked systematically, but donors' levels deeper than 0.1 eV were 0.4 eV from measured ones on average, and anion vacancies' 0.6 eV; formation energies were 0.5 eV off for Schottky and Frenkel pairs, nearly all in halides, and a like calculation of neutral oxygen vacancies was 0.8 eV off."}}, "run_times": {"this_property": ["Our DFT code, r²SCAN single point, 2 runs (12 atoms): 11 s (24 k-points) and 19 s (90 k-points) on 4 vCPUs (AMD EPYC).", "Our DFT code, HSE06 single point with band energies (12 atoms, 54 k-points, bands at 4 k-points): 2.5 min on 32 vCPUs (AMD EPYC).", "Our DFT code, r²SCAN single point with band energies (12 atoms, 54 k-points, bands at 4 k-points): 13 s on 4 vCPUs (AMD EPYC).", "Our DFT code, r²SCAN DFPT Γ-point phonons, permittivity and Born charges with their ground state (12 atoms, 90 k-points, further k-points of its own for the field's response): 2.3 min on 16 vCPUs (AMD EPYC).", "pydefect, finite-size charge corrections, 12 runs: 2 to 4 s each on 4 vCPUs (AMD EPYC), summing to 30 s.", "Its runs, timed or not, include those on the perfect crystal, and any on an element, but not those behind its hull of competing phases."]}}